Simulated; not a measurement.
{"formula": "Mg2Pt3O8", "space_group": "C2/m", "property": "point defect", "of": {"defect": "O vacancy", "site": ["O", "4i", 0.1046, 0, 0.3645]}, "method": {"name": "r²SCAN supercell at one k-point, searched from several starting structures in PBEsol, corrected for its size, and set against HSE06's band edges", "program": "VASP 6.6.1, with our DFT code for the band edges and the permittivity, and pydefect 0.10.1 for the correction", "known_error": "Seven anion vacancies' levels were 0.6 eV from measured ones on average; formation energies were 0.5 eV off for Schottky and Frenkel pairs, nearly all in halides, and a like calculation of neutral oxygen vacancies was 0.8 eV off."}, "notes": ["In such a compound of Pt, HSE06's gap may be too wide as well as too narrow, and the levels' depths err with it. The edges' error also passes into the formation energies of charged states, and of those with a shallow or localised carrier.", "The remaining notes are on the crystal's structure and ground state.", "In our tests on compounds of Rh, Ir, Pd, Pt or Au with oxygen or a halogen, the gap in r²SCAN was typically 30 to 50% narrower than HSE06's, which may itself be too wide."], "caution": "Some of these results are doubtful; see the notes after them.", "values": {"host_band_gap_eV": 3.04, "stable_charges": [0, -1], "further_charges_may_be_stable": true, "transition_levels": [{"charges": "0/-1", "above_valence_band_eV": 2.19, "below_conduction_band_eV": 0.85}], "formation_energy_with_fermi_level_at_valence_band_top_eV": {"0": 1.58, "-1": 3.77}, "formation_energy_with_fermi_level_in_mid_gap_eV": 1.58, "growth_for_these_energies": {"chemical_potentials_from_elements_at_0_K_eV": {"O": -0.38}, "in_equilibrium_with": ["the phases into which the crystal would decompose, in its place", "solid PtO₂ from the Materials Project", "solid Mg₂PtO₄ (structure by analogy)", "solid MgPt₃O₆ from the Materials Project"]}, "unpaired_electrons": {"0": 0, "-1": 1}, "capture_of_a_carrier": {"charge_before": -1, "captures": "hole", "zero_phonon_line_eV": 2.19, "relaxation_energy_eV": 0.42, "mean_phonon_energy_meV": 51, "huang_rhys_factor": 8.3, "classical_barrier_to_nonradiative_capture_eV": 1.88, "emission_peak_if_radiative_eV": 1.77, "emission_width_at_300_K_eV": 0.4}}, "structure": {"cell": {"a": 9.634, "b": 6.03, "c": 5.297, "beta": 100.75}, "sites": [["Mg", "4i", 0.2976, 0, 0.9202], ["Pt", "2a", 0, 0, 0], ["Pt", "4h", 0, 0.2516, 0.5], ["O", "4i", 0.1046, 0, 0.3645], ["O", "4i", 0.3961, 0, 0.6274], ["O", "8j", 0.1224, 0.2276, 0.8574]], "relaxed_in": "r²SCAN", "starting_structure": "a calculated one from the Alexandria database"}, "ground_state": {"method": "r²SCAN", "program": "our DFT code", "energy_above_hull_meV_per_atom": 35, "magnetic_order": "none"}, "notes_on_the_results": {"notes": ["Charges from +2 to −4 were calculated, in a supercell of 78 atoms whose images lie 9.6 Å apart. There, at one mean-value k-point, away from Γ, VASP relaxed 19 defect structures with PBEsol, and then, with r²SCAN, the best at each charge that the defect held. A relaxation stops, often at its first step in the second functional, once it is predicted to gain under 4 meV more in the first or 8 meV in the second, and that gain is counted. One that runs out of steps may have up to 50 meV left. The size correction (after Kumagai and Oba) uses a static permittivity of 7.3 to 10.3 by axis. Of three sites it is on the one that is lowest at a charge of +2, by 0.60 and 1.18 eV in PBEsol. Its other charges were started only there, and on another site its levels may differ.", "Aligned by the mean electrostatic potential, HSE06's valence-band top lies 0.91 eV below r²SCAN's, and its conduction-band bottom 0.44 eV above r²SCAN's, whose gap is 1.69 eV with the supercell's settings. These values leave out spin–orbit coupling, which widens the ground state's gap by 0.04 eV. Unless it is said below, a deep level stays put while those edges move, so its depth changes by that edge's shift.", "At a charge of 0, its 3 nearest Pt (at first 2.02 Å away) move about 0.1 Å inwards. At a charge of −1, with one unpaired electron and 63% of the atoms' spin on one Pt and one O, its 3 nearest Pt (at first 2.02 Å away) move about 0.1 Å inwards. At a charge of −3, with one unpaired electron and 60% of the atoms' spin on one Pt and one O, its 3 nearest Pt (at first 2.02 Å away) move about 0.1 Å inwards.", "By these energies the crystal can't form from O₂ at 1000 K and 1 bar (−1.10 eV for O), so, of the growths that its competing phases allow, the one that needs the least of that gas is taken, whether or not it is the best. These energies put the crystal 35 meV per atom above its competing phases of other formulas, so it is taken as level with them, which narrows the chemical potentials' range or fixes them.", "At a charge of −1 the defect can capture a hole from the valence-band top, which frees 2.19 eV. The atoms then move, by 1.5 amu^½ Å in mass-weighted distance, and give 0.42 eV to phonons, so the emission peaks at 1.77 eV. Of that relaxation, 0.13 eV is the correction for the cell's size, mostly for the ions' polarisation beyond it. The motion and its forces are only those within the cell. By the forces that set off that motion, the phonons' mean energy is 51 meV, and so the Huang–Rhys factor is 8.3. That makes the band 0.34 eV wide at half its height in the cold, and 0.40 eV at 300 K. The two states' parabolas cross 1.9 eV up, which is the classical barrier to capture without light. Any error in HSE06's gap passes into these energies. Stiff modes rule the phonons' mean energy, so the Huang–Rhys factor is a lower bound. In our tests in GaN, this method's emission peaks were 0.15 to 0.9 eV too low.", "At a charge of −3 the defect has more electrons than its kind usually holds. The extra electrons may be trapped on the host's atoms beside it, and no run shows whether they would be lower if trapped far away.", "At a charge of −3, but for the move of the conduction-band bottom to HSE06's, electrons are bound hardly more deeply than in the perfect crystal, if at all, and may lie on the host. So that charge isn't counted. Whether a charge more negative than −1 is stable isn't known, since that turns on an energy that this method can't give.", "These numbers aren't settled, and are only for information. With the Fermi level at the valence-band top, the formation energy came out at 6.62 eV at a charge of −2, 9.28 eV at −3 and 12.60 eV at −4. Counted from the valence-band top, the runs put the level (−1/−3) at 2.76 eV.", "The remaining notes are on the crystal's structure and ground state.", "Another structure of this formula, one built by analogy with a form of Ca₂Pt₃O₈, in space group R-3m, lies 8 meV per atom below the crystal."]}, "run_times": {"this_property": ["Our DFT code, r²SCAN single point (13 atoms, 72 k-points): 11 s on 4 vCPUs (Intel Xeon).", "Our DFT code, HSE06 single point with band energies (13 atoms, 75 k-points, bands at 6 k-points): 98 s on 16 vCPUs (Intel Xeon).", "Our DFT code, r²SCAN single point with band energies (13 atoms, 135 k-points, bands at 4 k-points): 14 s on 4 vCPUs (Intel Xeon).", "Our DFT code, r²SCAN DFPT Γ-point phonons, permittivity and Born charges with their ground state (13 atoms, 5×5×5 k-mesh, further k-points of its own for the field's response): 51 s on 16 vCPUs (AMD EPYC).", "pydefect, finite-size charge corrections, 24 runs: 2 to 4 s each on 4 vCPUs, summing to 59 s.", "Its runs, timed or not, include those on the perfect crystal, and any on an element, but not those behind its hull of competing phases."]}}